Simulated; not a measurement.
{"step": "Co(acac)2* → Co(CH3C(O)CC(CH3)O)(acac)* + H*", "abbreviations": {"acac": "acetylacetonate, C5H7O2"}, "face": "CoSi₂(110)", "about": "Part of a network of reactions for the thermal atomic layer deposition of CoSi2 on itself. The slab was cut from the crystal at rev-vdW-DF2's lattice (a = 5.349 Å), and is 7.6 Å thick, with its lowest 60% of atoms held and Co and Si outermost. In rev-vdW-DF2 its surface energy is 16% above that of the lowest face that was tried, (111), at chemical potentials midway between those of the film's equilibria with its two neighbouring solids. In rev-vdW-DF2's tests of this slab with Cl, CO and an adatom, a finer k-mesh than the energies' moved an energy of adsorption by up to 0.03 eV (1.8%), a wider cell (where the site was the same) by 0.02 eV (1.3%), and more held layers by 0.03 eV (1.8%), where the percentages are of those energies' mean size.", "method": "Plane-wave PAW DFT in our DFT code. rev-vdW-DF2 made the structures and vibrations, from starts that learned potentials proposed, and r²SCAN+rVV10, optB88-vdW and RPBE are single points on those structures. optB88-vdW is close kin to rev-vdW-DF2, so their agreement shows little, and RPBE has no dispersion, so it binds large fragments too weakly. A star marks what is adsorbed. Each fragment is alone in its cell on a clean face, where a film that grows is crowded and rough. Energies are electronic, with no zero-point energy unless they say so. The slab is Co40Si80, with its lowest 72 atoms held, in a cell of 1.62 nm² by 25 Å, with a dipole correction. Its k-mesh is 2×2 shifted for structures and 2×2 shifted for energies, which are extrapolated from a Gaussian smearing of 0.2 eV. Each energy had a search for lower electronic states. rev-vdW-DF2's also tested for a magnet, and the other methods have spin only where it found one. Wavenumbers are with the slab held still, so by the reduced mass the stretch of a bond to one of its atoms is too low, by up to about half where that atom is much the lighter. Reactants and products are each at their lowest found, and apart, from runs that aren't among those timed here. For a metal complex that any cycle doses, a whole silane, H2, O2, O3 and N2O, that is only among the forms in which it lands from the gas. Free molecules and solids were relaxed in rev-vdW-DF2 too, in cells and meshes of their own, and each method has one cutoff for them and the slab. Atoms count as bonded within 1.22 times the sum of their covalent radii plus 0.1 Å, and hollows of different stacking aren't told apart.", "search": "The learned potential PET-MAD began 18 scans and 40 guesses with the bonds half made, and refined the lowest, which it also tried at 24 other places. Another learned potential climbed from 32 copies of the lowest tops. DFT tried 3 of the lowest paths, and a lower one may exist. Moves between sites and conformers are taken to be faster than the step. One calculator jumped between all these structures, which is the likely cause of any warning on its trajectory's energy.", "known_errors": ["Against 15 barriers of small molecules on Ru, Rh, Ir and NiAl, derived from measurements (three are those of functionals that match molecular beams, one of them RPBE), the mean absolute error was 0.41 eV (46% of the mean size) in rev-vdW-DF2, 0.50 (55%) in r²SCAN+rVV10, 0.35 (39%) in optB88-vdW and 0.16 (18%) in RPBE. On average rev-vdW-DF2 put the 7 from the gas 0.56 eV (77%) too low, the 5 splittings on the surface 0.29 eV (31%) too low and the 3 recombinations 0.28 eV (22%) too high. In rev-vdW-DF2, 29 differences between them of over 0.2 eV (0.87 on average) were 58% off, and 86% had the right sign. So rev-vdW-DF2 missed our pass mark (0.2 eV and 25%, with differences under 50% off and 85% right in sign). RPBE met it. Trends between faces are barely tested. No measured case had a halogen, a precursor or a large ligand, or was on Mo or a silicide.", "In all 26 whole reactions that were checked against tabulated enthalpies (of metal halides, carbonyls and RuO₄), all four methods put the way from the gaseous precursor to the film too far uphill, by a mean 1.6 to 1.9 eV a molecule (47% to 57% of the mean size). Their spread doesn't show this error, and how it's shared among the steps is unknown.", "A random 162 steps were searched again on PET-MAD alone, about three times as hard and from another seed. In rev-vdW-DF2 its top was over 0.1 eV lower (about 14% of a typical barrier) in 24, and that much higher in 11. Only 10 of the lower ones were converged saddles that lead to the products, and those were at most 0.5 eV lower.", "As a test of the program alone, VASP made r²SCAN+rVV10 single points on the same structures for 1099 steps of smaller fragments without spin. Its barriers differed from our DFT code's by a mean 0.004 eV (0.6% of their mean size), and by at most 0.03."], "outcome": "The top is a saddle that was converged on DFT's forces, with a negative curvature along its mode. DFT relaxations from its two sides gave the structures before and after it. Those could stop at 0.05 eV/Å, so either may be a shelf and no true minimum.", "top_above_the_reactants_eV": {"rev-vdW-DF2": 1.27, "r²SCAN+rVV10": 1.43, "optB88-vdW": 1.3, "RPBE": 1.31, "range": "0.16 eV, 12% of their mean size (0.16 eV without RPBE)"}, "top_above_the_free_molecule_eV": {"rev-vdW-DF2": -1.81, "r²SCAN+rVV10": -1.8, "optB88-vdW": -1.83, "RPBE": 1.13, "range": "2.96 eV, 180% of their mean size (0.03 eV without RPBE)", "signs": "differ, but only by RPBE's"}, "reaction_energy_eV": {"rev-vdW-DF2": 0.56, "r²SCAN+rVV10": 0.66, "optB88-vdW": 0.7, "RPBE": 0.32, "range": "0.38 eV, 68% of their mean size (0.14 eV without RPBE)", "signs": "agree"}, "rates": {"about": "By transition-state theory, at kT/h over the highest in free energy of the top and the two sides, with no tunnelling, diffusion or count of equivalent paths. Where two fragments meet, a constant is per site, and is to be multiplied by both coverages. The adsorbate's atoms vibrate harmonically on a rigid slab, with imaginary modes and those under 50 cm⁻¹ raised to that, which understates the entropy of what is loosely bound.", "°C": [200, 300, 400], "forward": {"rev-vdW-DF2_zero_point_change_to_the_top_eV": -0.21, "rev-vdW-DF2_prefactor_over_the_top_at_300_°C_per_s": "3.2e+13", "log10_rate_constant_per_s": {"rev-vdW-DF2": [2.1, 4.2, 5.6], "r²SCAN+rVV10": [0.4, 2.8, 4.5], "optB88-vdW": [1.8, 3.9, 5.5], "RPBE": [1.7, 3.8, 5.4], "range": [1.7, 1.4, 1.1], "range_without_RPBE": [1.7, 1.4, 1.1]}}, "backward": {"rev-vdW-DF2_zero_point_change_to_the_top_eV": -0.03, "rev-vdW-DF2_prefactor_over_the_top_at_300_°C_per_s": "1.8e+13", "log10_rate_constant_per_s": {"rev-vdW-DF2": [6.0, 7.3, 8.2], "r²SCAN+rVV10": [5.3, 6.7, 7.7], "optB88-vdW": [7.2, 8.3, 9.1], "RPBE": [3.0, 4.8, 6.1], "range": [4.2, 3.5, 3.0], "range_without_RPBE": [1.9, 1.6, 1.4]}}, "from_the_gas": {"about": "Of an ideal gas that is trapped at every collision, and then either leaves or takes this step, on 15 sites a nm².", "collisions_per_site_and_s_at_10_Pa": [5000.0, 4600.0, 4200.0], "log10_chance_per_collision": {"rev-vdW-DF2": [0.0, 0.0, 0.0], "r²SCAN+rVV10": [0.0, 0.0, 0.0], "optB88-vdW": [0.0, 0.0, 0.0], "RPBE": [-17.6, -15.7, -14.3], "range": [17.6, 15.7, 14.3], "range_without_RPBE": [0.0, 0.0, 0.0]}}}, "in_rev-vdW-DF2": {"apart": {"Co(acac)2*": "Co to 1 Co and 1 Si; C to 1 Co (×2); O to 1 Si (×2); C to 1 Si", "Co(CH3C(O)CC(CH3)O)(acac)*": "Co to 2 Co and 2 Si; C to 1 Co (×2); C to 1 Si; O to 1 Si (×2)", "H*": "H to 1 Co and 1 Si"}, "along_the_path": {"before": {"eV_against_the_top_on_the_structures_mesh": -0.8, "parting_C8–H9_Å": 1.11, "bonded": "Co to 1 Co and 1 Si; O to 1 Si (×2); C to 1 Co; C to 1 Si; O to 1 Co"}, "top": {"eV_against_the_top_on_the_structures_mesh": 0.0, "parting_C8–H9_Å": 1.83, "bonded": "Co to 1 Co and 1 Si; O to 1 Si (×2); C to 1 Co; H to 1 Co; C to 1 Si"}, "after": {"eV_against_the_top_on_the_structures_mesh": -0.32, "parting_C8–H9_Å": 2.64, "bonded": "Co to 1 Co and 1 Si; O to 1 Si (×2); C to 1 Co; H to 1 Co and 1 Si; C to 1 Si"}}, "at_the_top": {"bonds_to_the_slab_Å": {"Co1–Si(s)": [2.36], "Co1–Co(s)": [2.54], "O7–Si(s)": [1.71], "C8–Co(s)": [1.89], "H9–Co(s)": [1.52], "C10–Si(s)": [1.94], "O15–Si(s)": [1.8]}, "own_bonds_Å": {"Co1–C6": 2.03, "C2–C6": 1.53, "C6–O7": 1.4, "C6–C8": 1.44, "C8–C10": 1.5, "C10–C11": 1.52, "Co1–O15": 1.98, "C10–O15": 1.47, "C16–C20": 1.49, "Co1–O21": 1.91, "C20–O21": 1.31, "C20–C22": 1.39, "C22–C24": 1.41, "C24–C25": 1.5, "Co1–O29": 1.87, "C24–O29": 1.29}, "bader_charge_e": -2.32, "bader_charges_e": {"Co1": 0.73, "C2": 0.03, "C6": 0.36, "O7": -1.31, "C8": -0.21, "C10": -0.14, "C11": 0.03, "O15": -1.22, "C16": 0.01, "C20": 0.68, "O21": -1.11, "C22": -0.04, "C24": 0.73, "C25": 0.01, "O29": -1.08}, "work_function_eV": {"clean": 5.1, "with_it": 4.16}, "d_band_centre_of_the_bonded_atoms_when_clean_eV": -1.15, "largest_move_of_a_slab_atom_Å": 0.35, "wavenumbers_cm-1": "625i 47 61 71 89 93 99 110 127 144 145 162 166 183 192 214 224 240 246 260 270 278 295 317 342 351 387 421 447 452 513 516 543 602 605 622 644 676 711 782 783 810 921 926 932 981 992 993 1000 1007 1008 1009 1054 1097 1158 1168 1266 1271 1332 1339 1341 1346 1348 1395 1409 1414 1416 1420 1423 1432 1433 1484 1524 1802 2894 2910 2920 2933 2994 2995 2999 3003 3008 3047 3048 3050 3105", "structure_Å": "Co1 0.00 0.00 1.90; C2 1.37 -1.60 3.69; H3 0.46 -2.09 4.06; H4 1.45 -0.61 4.16; H5 2.25 -2.19 3.99; C6 1.31 -1.53 2.17; O7 0.84 -2.74 1.63; C8 2.44 -0.99 1.45; H9 3.91 -2.08 1.52; C10 2.79 0.46 1.60; C11 3.62 0.91 2.78; H12 3.90 1.97 2.65; H13 3.07 0.80 3.73; H14 4.55 0.32 2.85; O15 1.53 1.20 1.54; C16 -2.46 3.09 3.36; H17 -2.94 3.54 2.48; H18 -3.18 3.10 4.20; H19 -1.59 3.71 3.60; C20 -2.03 1.70 3.02; O21 -0.95 1.61 2.29; C22 -2.77 0.59 3.44; H23 -3.69 0.78 3.99; C24 -2.38 -0.74 3.24; C25 -3.28 -1.86 3.69; H26 -3.88 -1.57 4.56; H27 -3.97 -2.10 2.86; H28 -2.69 -2.76 3.91; O29 -1.28 -1.11 2.69; Co(s) -1.02 1.41 0.06; Si(s) -0.97 -0.91 -0.04; Si(s) 1.30 -2.85 -0.01; Co(s) 3.41 -1.87 0.10; Si(s) 3.67 0.52 -0.13; Si(s) 1.24 2.12 0.02"}}, "notes": ["Whatever has over nine atoms other than H is in a wider cell than the rest. Each energy is taken against its own cell's clean slab."], "doubts": ["Some of these results are doubtful; see the notes after them."], "notes_on_the_results": {"doubts": ["Each method takes the free molecule at its own lowest spin, with 1 unpaired electron in rev-vdW-DF2, but 3 in r²SCAN+rVV10. On the surface they all began from rev-vdW-DF2's spin, so one that favours another may bind it too weakly, by up to several tenths of an eV."]}, "run_times": ["a search for a fragment's poses with the learned potential PET-MAD (149 atoms): 5,093 s on 16 vCPUs (Intel Xeon).", "a search for a step's saddles with the learned potential PET-MAD (149 atoms): 1,984 s on 16 vCPUs (AMD EPYC).", "rev-vdW-DF2 search for a saddle and its ends in our DFT code, with the learned potential PET-MAD choosing the steps, 2 runs (149 atoms): 1,098 to 1,239 s each on 16 vCPUs (AMD EPYC).", "rev-vdW-DF2 relaxation of a slab in our DFT code (120 atoms): 55 s on 16 vCPUs (AMD EPYC).", "rev-vdW-DF2 single point on a slab in our DFT code, with a search for lower electronic states, 3 runs (120 to 149 atoms): 35 to 520 s each on 16 vCPUs (AMD EPYC).", "r²SCAN+rVV10 single point on a slab in our DFT code, with a search for lower electronic states, 2 runs (120 to 149 atoms): 339 to 360 s each on 16 vCPUs (Intel Xeon).", "optB88-vdW single point on a slab in our DFT code, with a search for lower electronic states, 2 runs (120 to 149 atoms): 44 to 109 s each on 16 vCPUs (AMD EPYC, Intel Xeon).", "RPBE single point on a slab in our DFT code, with a search for lower electronic states, 2 runs (120 to 149 atoms): 41 to 92 s each on 16 vCPUs (AMD EPYC, Intel Xeon).", "searches for saddles and their ends with a learned potential, and not DFT (149 atoms): 34 s on one shared H100.", "rev-vdW-DF2 force constants of an adsorbate by finite differences in our DFT code, 5 runs (149 atoms): 795 to 3,548 s each on 16 vCPUs (AMD EPYC, Intel Xeon)."]}